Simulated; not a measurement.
{"formula": "Ru3Rh", "space_group": "Pmmn", "property": "plasma frequency and Fermi velocity", "method": {"name": "r²SCAN", "program": "The DFT code and BoltzTraP2 26.3.1", "known_error": "In our tests on 28 metals, its plasma frequencies missed the measured ones by 13% in the median and were mostly too high, most of all in the magnets Fe and FeSn, at 1.7 and 2.6 times the measured."}, "notes": ["BoltzTraP2 interpolated the bands from 784 irreducible k-points. The sums over the Fermi surface are at 300 K, without spin–orbit coupling. The plasma frequency is Drude's, unscreened. All electrons are taken to have one mean free path λ, which isn't calculated. Correlations that make electrons heavier are left out."], "structure": {"origin_choice": 2, "cell": {"a": 4.27, "b": 5.408, "c": 4.688}, "sites": [["Ru", "2a", 0.25, 0.25, 0.1693], ["Ru", "4e", 0.25, 0.0003, 0.6664], ["Rh", "2b", 0.25, 0.75, 0.1642]], "relaxed_in": "r²SCAN", "starting_structure": "a calculated one from the Alexandria database"}, "values": {"plasma_frequency_eV": 7.0, "rms_fermi_velocity_1e5_m_per_s": 5.41, "resistivity_times_mean_free_path_1e-16_ohm_m2": 5.76, "lowest_plasma_frequency_eV": 6.72, "highest_plasma_frequency_eV": 7.3, "resistivity_times_mean_free_path_along_best_axis_1e-16_ohm_m2": 5.04, "resistivity_times_mean_free_path_along_worst_axis_1e-16_ohm_m2": 6.47}, "ground_state": {"method": "r²SCAN", "program": "dft", "energy_above_hull_meV_per_atom": 13, "magnetic_order": "none"}, "notes_on_the_results": {"notes": ["The plasma frequency is 7.30 eV along a, 6.97 along b and 6.72 along c, with a root mean square of 7.00. On their own k-mesh, these sums have 0.87 states per eV and atom at the Fermi level.", "The resistivity times λ is 5.04 × 10⁻¹⁶ Ω m² along a, 5.94 along b and 6.47 along c, with a harmonic mean of 5.76."]}, "run_times": {"this_property": ["r²SCAN single point with band energies (8 atoms, 420 k-points, bands at 128 k-points): 17 s on 4 vCPUs (Intel Xeon).", "r²SCAN single point with band energies, 4 runs (8 atoms, 420 k-points): from 7 s to 17 s (both of those: bands at 320 k-points) on 16 vCPUs (Intel Xeon), summing to 49 s.", "BoltzTraP2, band interpolation and Boltzmann transport, 3 runs (8 atoms, 10 bands): from 7 s (128 irreducible k-points) to 10 s (784 irreducible k-points) on 4 vCPUs (AMD EPYC), summing to 25 s.", "Together these used 16 vCPU-minutes."]}}